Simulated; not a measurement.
{"material": "perovskite SrTiO₃ with 1 Zn for Ti and 2 Ta for Ti in 8 formula units, in the lowest arrangement found, stress-free", "wanted": "its permittivity, soft modes and gap, as a capacitor's dielectric", "series": ["perovskite SrTiO₃ with 1 M for Ti and 2 Ta for Ti in 8 formula units, in the lowest arrangement found, stress-free: M changes", "perovskite SrTiO₃ with 1 Zn for Ti in 8 formula units, made neutral, in the lowest arrangement found, stress-free: what makes it neutral changes", "perovskite SrTiO₃ with 1 Zn for Ti and 2 M for Ti in 8 formula units, in the lowest arrangement found, stress-free: M changes", "perovskite SrTiO₃ with n times 1 Zn for Ti and 2 Ta for Ti, in the lowest arrangement found, stress-free: the share changes", "perovskite ATiO₃ with 1 Zn for Ti and 2 Ta for Ti in 8 formula units, in the lowest arrangement found, stress-free: A changes", "perovskite SrMO₃ with 1 Zn for M and 2 Ta for M in 8 formula units, in the lowest arrangement found, stress-free: M changes"], "method": "Plane-wave PAW DFT in VASP 6.6.1 (a patched build, r10), at 0 K and without spin, in a neutral periodic cell, Sr₈Ti₅ZnTa₂O₂₄. It has a cutoff of 600 eV, mostly the GW potentials, a correction for Pulay stress, and 8 k-points, moved a quarter of a step off Γ. The learned potential PET-MAD relaxed all 6 distinct arrangements of the added and missing atoms. It then searched for distortions from 190 shaken starts, and PBEsol relaxed its lowest 6 minima and went on from the lowest. The arrangements had two searches, of which the second and longer favoured symmetric ones, and replaced the first only if PBEsol put it 3 meV per formula unit lower. As the cell repeats, its added Ta and Zn atoms form endless rows of sites under 4 Å apart. Each functional relaxed the atoms and the lattice itself, and went on downhill wherever a vibration at Γ was unstable, alone or with a strain, whose stiffness was taken from the learned potential. So only distortions with this cell's period were tried. Force constants are by central differences: along all 117 directions in PBEsol, and along the soft and polar ones (24 in r²SCAN+rVV10 and 29 in the LDA) in the others, with PBEsol's between the rest. Optical permittivities and Born charges are by perturbation theory, which VASP doesn't have for meta-GGAs. So each permittivity that is labelled r²SCAN+rVV10 has that functional's structure and forces, but PBEsol's optical part and Born charges on that structure. For fields of 1 MV/cm, the atoms are relaxed at fixed strain under the field's forces on their zero-field Born charges, with the symmetry that the field leaves. Gaps are on a finer mesh through Γ. A hybrid's is for the r²SCAN+rVV10 structure, as PBEsol's gap there plus the hybrid's change from it on a coarse mesh. The dielectric-dependent hybrid is PBE0 with its share of exact exchange set to 1 over PBEsol's mean optical permittivity there. In r²SCAN+rVV10 the force on an atom of Zn has a numerical ripple as it crosses the real-space grid. That was measured by sliding the whole crystal rigidly, at one k-point, and taken off the force constants, though some of it remains in the structure and in the values in a field. ", "definitions": "Permittivities are relative and at fixed strain, for one domain with classical ions at 0 K, and have no part from moving walls, hopping defects or carriers. a, b and c are the conventional axes of the ideal perovskite structure, as this cell deforms them. Where it shears them, values along a, b and c are along the three perpendicular directions that lie nearest to them. A mean is a third of the trace. A numerical range is for every force constant being 0.1 eV/Å² stiffer or softer, and a permittivity is given as over a value where a direction that carries a dipole is too flat to resolve. The permittivity between two fields is the change in electric displacement over the change in field, each applied to the relaxed cell. An axis's soft mode is the lowest transverse vibration that gives at least a tenth of the ions' permittivity along it, or else the one that gives most. Where several give about a tenth, a slight change in the forces can change which that is. A negative frequency is an imaginary one. A polar distortion is one that allows a polarisation which the ions on their ideal sites wouldn't, and may be only a dopant's off-centring. Shifts are from the nearest ideal sites, less the anions' mean shift. Their polarisation has no part from the electrons, and includes that of the atoms that move around a dopant or vacancy, which isn't ferroelectricity. Space groups hold within 0.012 Å, and coordinations are Hoppe's effective ones. A cell's framework is the bonds of the cations on Ti's sites, up to 1.3 times each one's mean length. The cell counts as its phase while it keeps most of the ideal framework's bonds, gains few others, and keeps roughly its shape, so it may be tilted, distorted, or rebuilt around a dopant.", "known_errors": ["Against measurements, where the first method is judged by marks that were set beforehand. In these checks alone, a cell with any polar distortion counts as having a 1/ε of 0, since none of the measured crystals is ferroelectric.", "1/ε of titanates and KTaO₃ at room temperature, in r²SCAN+rVV10, PBEsol and the LDA: 5 values are off by a mean 46%, 61% and 32%, or with signs −43%, −61% and −12% (mark 20%). That misses. Scored again afterwards, with each polar cell's own permittivity: 5 values are off by a mean 36%, 42% and 32%, or with signs −33%, −41% and −12%.", "1/ε of rutile, titanates and BaZrO₃ under 50 K, in r²SCAN+rVV10, PBEsol and the LDA: 6 values are off by a mean 32%, 49% and 31%, or with signs −27%, −49% and −2.7% (mark 20%). That misses.", "1/ε between undoped oxides or their axes, in r²SCAN+rVV10, PBEsol and the LDA: 20 changes are off by 23%, 24% and 26% of their mean size (mark 50%); the sign is right in 20, 20 and 20 of 20 (mark 80%). That passes. Scored again afterwards, with each polar cell's own permittivity: 20 changes are off by 24%, 26% and 26% of their mean size; the sign is right in 20, 19 and 20 of 20.", "1/ε with doping or alloying, in rutile, perovskites and MgO, where Al in rutile has only a sign, in r²SCAN+rVV10, PBEsol and the LDA: 7 changes are off by 132%, 122% and 136% of their mean size (mark 50%); the sign is right in 8, 5 and 7 of 10 (mark 80%). That misses. Scored again afterwards, with each polar cell's own permittivity: 7 changes are off by 62%, 72% and 63% of their mean size; the sign is right in 8, 6 and 7 of 10.", "Whether a crystal, alloy or strained film is ferroelectric when cold, in r²SCAN+rVV10, PBEsol and the LDA: it's right in 17, 15 and 17 of 19 (mark 80%). That passes.", "SrTiO₃'s permittivity between ±1 MV/cm at room temperature, from a fit that is probably extrapolated, and which of two directions in rutile a field lowers more, in r²SCAN+rVV10, PBEsol and the LDA: 1 value is off by 39%, 54% and 17%, or with signs 39%, 54% and 17% (mark 30%); the sign is right in 1, 1 and 1 of 1 (mark 100%). That misses.", "Undoped oxides' soft modes at room temperature, in r²SCAN+rVV10, PBEsol and the LDA: 11 values are off by a mean 17%, 27% and 15%, or with signs −14%, −27% and −9% (mark 15%). That misses.", "Undoped oxides' lattice constants at room temperature, in r²SCAN+rVV10, PBEsol and the LDA: 12 values are off by a mean 0.2%, 0.3% and 1.2%, or with signs −0.2%, −0.3% and −1.2% (mark 0.5%). That passes.", "Undoped oxides' optical permittivity, which for the first method is PBEsol's on its structure, in r²SCAN+rVV10, PBEsol and the LDA: 7 values are off by a mean 15%, 16% and 15%, or with signs 15%, 16% and 15% (mark 10%). That misses.", "Undoped oxides' gaps, mostly optical ones, in HSE06, the dielectric-dependent hybrid, r²SCAN+rVV10, PBEsol and the LDA: 18 values are off by a mean 8%, 6%, 29%, 42% and 40%, or with signs −2.6%, 3.0%, −29%, −42% and −40% (mark 10%); 11 changes are off by 38%, 20%, 38%, 48% and 43% of their mean size (mark 50%); the sign is right in 10, 11, 10, 9 and 10 of 11 (mark 80%). That passes.", "Undoped SrTiO₃ is slightly ferroelectric here in r²SCAN+rVV10 and PBEsol, but not in the LDA, so a change that undoes this can raise its permittivity. The real crystal isn't polar even when cold, because of its ions' quantum motion, which is left out here.", "A ferroelectric cell's permittivity is that of one frozen domain. So a dopant or strain that makes it more polar can lower it here, and yet raise it at room temperature, by bringing the Curie point nearer. No such permittivity has a check against measurements.", "A finer k-mesh moved a soft mode's force constant by up to 0.1 eV/Å² in rutile, anatase and SrTiO₃, which is about 3% of a permittivity of 100, and 30% of one of 1,000. Equivalent axes can differ by as much. Four cases were repeated whole on finer meshes, which moved their gaps by under 1%.", "In the first 63 repeats in Quantum ESPRESSO, with other potentials, PBEsol's 1/ε differed by a median 3%. Soft crystals differed more: KTaO₃'s permittivity was about 330 here and 2,500 there, and BaO's 109 and 75.", "A doped cell is one arrangement, and not an average over them. So the arrangement, and the cell's shape, can decide the sign of a change, and of a trend with the share.", "The learned potential slightly favours polar forms. Of the first 135 cells that were searched again from another seed, two ended lower, by 1 and 4 meV per formula unit. "], "doubts": ["Some of these results are doubtful; see the notes after them."], "static_permittivity_along_a_b_c": {"r²SCAN+rVV10": [61.5, 181, 188], "PBEsol": [69.0, 257, 194], "LDA": [84.1, 144, 135]}, "mean_static_permittivity": {"LDA": 121}, "principal_static_permittivities": {"r²SCAN+rVV10": [61.5, 180, 189], "PBEsol": [68.0, 195, 257], "LDA": [82.0, 137, 144]}, "optical_permittivity_along_a_b_c": {"PBEsol on the r²SCAN+rVV10 structure": [5.49, 5.6, 5.6], "PBEsol": [5.45, 5.59, 5.59], "LDA": [5.6, 5.64, 5.64]}, "along b (the most polarisable axis in PBEsol)": {"static_permittivity's_numerical_range": {"r²SCAN+rVV10": [156, "no upper bound"], "PBEsol": [205, "no upper bound"], "LDA": [126, "no upper bound"]}, "permittivity_between_fields_of_±1_MV_per_cm": {"r²SCAN+rVV10": 123, "PBEsol": 140, "LDA": 113}, "polarisation_gained_in_each_field_uC_per_cm2": {"r²SCAN+rVV10": [10.99, 10.65], "PBEsol": [12.97, 11.73], "LDA": [10.27, 9.58]}, "energy_stored_in_each_field_J_per_cm3": {"r²SCAN+rVV10": [4.6, 4.48], "PBEsol": [5.08, 4.67], "LDA": [4.59, 4.31]}}, "soft_mode_along_a_b_c_per_cm": {"r²SCAN+rVV10": [94, 20], "PBEsol": [42, 29, 82], "LDA": [133, 105, 106]}, "its_share_of_the_ions'_permittivity": {"r²SCAN+rVV10": [0.12, 0.34, 0.12], "PBEsol": [0.13, 0.22, 0.2], "LDA": [0.23, 0.22, 0.42]}, "the_cell's_lowest_and_highest_optical_vibration_per_cm": {"PBEsol": [29, 842]}, "gap_eV": {"r²SCAN+rVV10": 1.73, "PBEsol": 1.41, "LDA": 1.22, "HSE06": 3.0, "dielectric-dependent hybrid": 3.08}, "dielectric-dependent_hybrid's_share_of_exact_exchange": 0.18, "space_group": {"r²SCAN+rVV10": "P1, with a polar distortion", "PBEsol": "P1, with a polar distortion", "LDA": "P1, with a polar distortion"}, "a_b_c_A": {"r²SCAN+rVV10": [3.977, 3.912, 3.912], "PBEsol": [3.971, 3.905, 3.913], "LDA": [3.934, 3.868, 3.87]}, "angles_deg": {"r²SCAN+rVV10": [90.0, 90.0, 90.0], "PBEsol": [90.0, 89.9, 90.0], "LDA": [90.0, 89.9, 90.0]}, "volume_per_formula_unit_A3": {"r²SCAN+rVV10": 60.87, "PBEsol": 60.68, "LDA": 58.89}, "mean_polar_shift_of_Ti_along_a_b_c_A": {"r²SCAN+rVV10": [-0.086, -0.001, 0.0], "PBEsol": [-0.096, -0.005, 0.012], "LDA": [-0.067, -0.002, 0.003]}, "polarisation_of_the_ions'_shifts_by_formal_charges_uC_per_cm2": {"LDA": 6.7}, "mean_angle_at_the_anions_that_join_octahedra_deg": {"r²SCAN+rVV10": 171.2, "PBEsol": 168.3, "LDA": 168.8}, "what_explains_them_in_r²SCAN+rVV10": {"by_element": {"Sr": {"mean_bond_A": 2.735, "shortest_bond_A": 2.569, "coordination": 10.9, "largest_shift_A": 0.18, "mean_PBEsol_born_charge_along_a_b_c_e": [2.64, 2.54, 2.54]}, "Ti": {"mean_bond_A": 1.947, "shortest_bond_A": 1.849, "coordination": 5.7, "largest_shift_A": 0.11, "mean_PBEsol_born_charge_along_a_b_c_e": [6.44, 6.61, 6.62]}, "Ta": {"mean_bond_A": 1.979, "shortest_bond_A": 1.922, "coordination": 6.0, "largest_shift_A": 0.03, "mean_PBEsol_born_charge_along_a_b_c_e": [7.06, 7.96, 7.95]}, "Zn": {"mean_bond_A": 2.046, "shortest_bond_A": 2.04, "coordination": 6.0, "largest_shift_A": 0.01, "mean_PBEsol_born_charge_along_a_b_c_e": [2.76, 2.88, 2.88]}, "O": {"largest_shift_A": 0.33, "mean_PBEsol_born_charge_along_a_b_c_e": [-2.92, -3.01, -3.01]}}, "framework's_bonds": {"ideal": 48, "lost": 0, "new": 0}, "valence_edge": {"over_the_mean_potential_at_the_oxygen_cores_eV": 122.94, "elements'_shares": {"O": 0.71, "Zn": 0.24, "Ti": 0.05}}, "conduction_edge": {"over_the_mean_potential_at_the_oxygen_cores_eV": 124.67, "elements'_shares": {"Ti": 0.68, "Ta": 0.29}}}, "changes": {"from": "perovskite SrTiO₃, stress-free", "1000 over the mean static permittivity": {"r²SCAN+rVV10": 5.5, "PBEsol": 2.7, "LDA": 6.8, "methods_agree_on_the_sign": "yes"}, "the permittivity between fields of ±1 MV/cm along the most polarisable axis": {"r²SCAN+rVV10": -116.0, "PBEsol": -127.0, "LDA": -82.0, "methods_agree_on_the_sign": "yes"}, "the gap, in eV": {"r²SCAN+rVV10": -0.65, "PBEsol": -0.71, "LDA": -0.76, "HSE06": -0.49, "dielectric-dependent hybrid": -0.34, "methods_agree_on_the_sign": "yes"}}, "r²SCAN+rVV10_structure": {"cell_A": [[7.954, -0.001, 0.0], [-0.001, 7.825, 0.0], [0.0, 0.0, 7.824]], "fractional_positions": {"Sr": "0.9806 0.0052 0.9944; 0.9806 0.0057 0.5053; 0.9806 0.4944 0.9948; 0.9806 0.4947 0.5056; 0.5146 0.0059 0.9950; 0.5146 0.0049 0.5060; 0.5147 0.4948 0.9941; 0.5147 0.4940 0.5050", "Ti": "0.2415 0.2499 0.2500; 0.2415 0.7500 0.7501; 0.7387 0.2499 0.2499; 0.7481 0.7499 0.2501; 0.7387 0.7500 0.7500", "Ta": "0.2507 0.2500 0.7500; 0.2492 0.7500 0.2500", "Zn": "0.7509 0.2500 0.7499", "O": "0.2513 0.2917 0.0020; 0.0090 0.2501 0.2509; 0.2521 0.0001 0.2074; 0.2532 0.2084 0.4980; 0.0091 0.2498 0.7491; 0.2524 0.9980 0.7916; 0.2535 0.7075 0.0000; 0.0017 0.7498 0.2486; 0.2523 0.5000 0.2926; 0.2509 0.7927 0.5000; 0.0090 0.7500 0.7513; 0.2521 0.5021 0.7083; 0.7548 0.2394 0.0112; 0.4991 0.2500 0.2490; 0.7511 0.9969 0.2614; 0.7532 0.2607 0.4888; 0.4944 0.2502 0.7509; 0.7539 0.9888 0.7393; 0.7498 0.7614 0.0032; 0.5005 0.7503 0.2514; 0.7509 0.5032 0.2386; 0.7522 0.7386 0.4968; 0.4991 0.7500 0.7486; 0.7541 0.5112 0.7607"}}, "notes_on_the_results": {"doubts": ["In r²SCAN+rVV10, PBEsol and the LDA a vibration that carries a dipole is so soft that the static permittivity along b (the most polarisable axis in PBEsol) is uncertain by more than 20%.", "In r²SCAN+rVV10, PBEsol and the LDA the cell is polar, so its permittivity may be a frozen ferroelectric's, and far from that at room temperature.", "In r²SCAN+rVV10 and the LDA a vibration is so flat that the space group, and the directions of any tilts or polarisation, aren't settled."]}, "run_times": ["a search with the learned potential PET-MAD (40 atoms): 329 s on 16 vCPUs (AMD EPYC).", "a search with the learned potential PET-MAD (40 atoms): 330 s on 32 vCPUs (Intel Xeon).", "PBEsol relaxation in VASP, 7 runs (40 atoms): 397 to 882 s each on 32 vCPUs (AMD EPYC, Intel Xeon).", "PBEsol forces on displaced atoms in VASP, 13 runs (40 atoms): 1,249 to 2,333 s each on 32 vCPUs (AMD EPYC, Intel Xeon).", "r²SCAN+rVV10 relaxation in VASP, 5 runs (40 atoms): 882 to 1,805 s each on 32 vCPUs (AMD EPYC, Intel Xeon).", "PBEsol permittivity and Born charges by perturbation theory in VASP, 2 runs (40 atoms): 1,538 to 2,616 s each on 32 vCPUs (AMD EPYC, Intel Xeon).", "r²SCAN+rVV10 forces on displaced atoms in VASP, 10 runs (40 atoms): 797 to 2,557 s each on 32 vCPUs (AMD EPYC, Intel Xeon).", "r²SCAN+rVV10 forces on a crystal that slides across the grid in VASP, 2 runs (40 atoms): 1,170 to 1,717 s each on 16 vCPUs (AMD EPYC, Intel Xeon).", "r²SCAN+rVV10 relaxation under constant forces in VASP, 6 runs (40 atoms): 741 to 2,032 s each on 32 vCPUs (AMD EPYC, Intel Xeon).", "r²SCAN+rVV10 levels on a fine mesh in VASP (40 atoms): 888 s on 32 vCPUs (AMD EPYC).", "PBEsol relaxation under constant forces in VASP, 2 runs (40 atoms): 496 to 1,000 s each on 32 vCPUs (AMD EPYC, Intel Xeon).", "PBEsol levels on a fine mesh in VASP, 2 runs (40 atoms): 755 to 900 s each on 32 vCPUs (AMD EPYC).", "LDA relaxation in VASP, 2 runs (40 atoms): 319 to 1,223 s each on 32 vCPUs (AMD EPYC).", "LDA forces on displaced atoms in VASP, 5 runs (40 atoms): 742 to 1,810 s each on 32 vCPUs (AMD EPYC, Intel Xeon).", "LDA permittivity and Born charges by perturbation theory in VASP (40 atoms): 1,240 s on 32 vCPUs (AMD EPYC).", "LDA relaxation under constant forces in VASP, 2 runs (40 atoms): 700 to 978 s each on 32 vCPUs (AMD EPYC).", "LDA levels on a fine mesh in VASP (40 atoms): 550 s on 32 vCPUs (Intel Xeon).", "HSE06 single point in VASP (40 atoms): 2,807 s on 32 vCPUs (AMD EPYC).", "dielectric-dependent hybrid single point in VASP (40 atoms): 1,049 s on 32 vCPUs (Intel Xeon)."]}